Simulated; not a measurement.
{"formula": "KUH2Br8", "space_group": "P-1", "property": "altermagnetism and spin splitting", "method": {"name": "r²SCAN+rVV10", "program": "dft", "known_error": "Its classing of a given order agreed with a second analysis for all 137 antiferromagnets in our tests, so it is as sure as the calculated order and structure."}, "notes": ["In the calculated order, spins are opposed in all of the U–U pairs at 6.70 Å and in none at 7.06 Å. The real crystal's pattern can be another.", "The values leave out spin–orbit coupling.", "The remaining notes are on the crystal's structure and ground state.", "A partly filled 5f shell has several states in r²SCAN, and a calculation can end in one that is up to 0.1 eV per atom above the lowest, with another gap and another ranking of the magnetic orders.", "The moments on uranium are the spins alone, without the orbital moment, which opposes the spin and is usually as large or larger. The real moments on uranium, and their order, may be quite different, or they may vanish.", "r²SCAN puts the filled 5f levels of uranium too high and the empty ones too low, so the real gap may be much wider than r²SCAN's, as it was by 1.5 to 2 eV in our tests of three dioxides.", "With spin–orbit coupling a gap in r²SCAN+rVV10 is usually too narrow, so it needn't be nearer the real one than the gap without.", "r²SCAN+rVV10 can choose the wrong magnetic order, or give one to a crystal that really has none."], "values": {"is_altermagnet": false, "largest_spin_moment_within_a_sphere_μB": 1.2}, "structure": {"cell": {"a": 6.703, "b": 7.063, "c": 9.163, "alpha": 113.27, "beta": 93.62, "gamma": 103.69}, "sites": [["K", "1a", 0, 0, 0], ["U", "1b", 0, 0, 0.5], ["H", "2i", 0.4594, 0.5383, 0.8026], ["Br", "2i", 0.0617, 0.7192, 0.2176], ["Br", "2i", 0.1395, 0.7872, 0.6515], ["Br", "2i", 0.3891, 0.2538, 0.5491], ["Br", "2i", 0.5065, 0.7328, 0.951]], "relaxed_in": "r²SCAN+rVV10", "starting_structure": "a calculated one from the Alexandria database"}, "ground_state": {"method": "r²SCAN+rVV10", "program": "dft", "energy_above_hull_meV_per_atom": 3, "magnetic_order": "antiferromagnetic"}, "notes_on_the_results": {"notes": ["It isn't an altermagnet, since a translation takes one spin's atoms to the other's, which makes the two spins' bands the same at every k-point. None of the orders that were searched is one."]}}